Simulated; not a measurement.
{"formula": "MgGeO3", "space_group": "R-3", "property": "point defect", "of": {"defect": "Li on Mg's site"}, "method": {"name": "r²SCAN supercell at one k-point, searched from several starting structures in PBEsol, corrected for its size, and set against HSE06's band edges", "program": "VASP 6.6.1, with our DFT code for the band edges and the permittivity, and pydefect 0.10.1 for the correction", "known_error": "Twenty-four acceptors' levels were 0.26 eV from measured ones on average, and mostly too deep, and localised holes were up to 0.8 eV too deep; formation energies were 0.5 eV off for Schottky and Frenkel pairs, nearly all in halides, and a like calculation of neutral oxygen vacancies was 0.8 eV off."}, "notes": ["The remaining notes are on the crystal's structure and ground state.", "The measured crystal that matches it was made under high pressure, and may be only metastable at normal pressure.", "A real form can lie above another if it is made at high pressure or temperature. DFT can also misrank two forms, as r²SCAN puts rutile above anatase, and hcp Co above bcc.", "The gap in r²SCAN is typically 20 to 30% too narrow, by our tests."], "caution": "Some of these results are doubtful; see the notes after them.", "structure": {"cell": {"a": 4.943, "c": 13.749}, "sites": [["Mg", "6c", 0, 0, 0.1415], ["Ge", "6c", 0, 0, 0.3463], ["O", "18f", 0.0175, 0.3759, 0.9227]], "relaxed_in": "r²SCAN", "starting_structure": "a measured one from the Crystallography Open Database"}, "values": {"host_band_gap_eV": 5.94, "stable_charges": [0, -1], "further_charges_may_be_stable": true, "transition_levels": [{"charges": "0/-1", "above_valence_band_eV": 1.5, "below_conduction_band_eV": 4.43, "kind": "hole localised at the defect"}], "formation_energy_with_fermi_level_at_valence_band_top_eV": {"+1": 2.0, "0": 1.76, "-1": 3.27}, "formation_energy_with_fermi_level_in_mid_gap_eV": 0.3, "growth_for_these_energies": {"favours_the_defect": "most", "chemical_potentials_from_elements_at_0_K_eV": {"Li": -3.12, "Mg": -5.16}, "in_equilibrium_with": ["O₂ gas at 1000 K and 1 bar", "solid GeO₂ from the Materials Project", "solid Mg₂GeO₄ from the Materials Project", "solid Li₄Ge₅O₁₂ from the Materials Project"]}, "unpaired_electrons": {"0": 1, "-1": 0}, "capture_of_a_carrier": {"charge_before": 0, "captures": "electron", "zero_phonon_line_eV": 4.43, "relaxation_energy_eV": 1.26, "mean_phonon_energy_meV": 64, "huang_rhys_factor": 19.8, "classical_barrier_to_nonradiative_capture_eV": 1.98, "emission_peak_if_radiative_eV": 3.17, "emission_width_at_300_K_eV": 0.73}}, "ground_state": {"method": "r²SCAN", "program": "our DFT code", "energy_above_hull_meV_per_atom": 9, "magnetic_order": "none"}, "notes_on_the_results": {"notes": ["Charges from +3 to −1 were calculated, in a supercell of 80 atoms whose images lie 9.9 Å apart. There, at one mean-value k-point, away from Γ, VASP relaxed 14 defect structures with PBEsol, and then, with r²SCAN, the best at each charge that the defect held. A relaxation stops, often at its first step in the second functional, once it is predicted to gain under 4 meV more in the first or 8 meV in the second, and that gain is counted. One that runs out of steps may have up to 50 meV left. The size correction (after Kumagai and Oba) uses a static permittivity of 10.2.", "Aligned by the mean electrostatic potential, HSE06's valence-band top lies 0.83 eV below r²SCAN's, and its conduction-band bottom 0.27 eV above r²SCAN's, whose gap is 4.84 eV with the supercell's settings. Unless it is said below, a deep level stays put while those edges move, so its depth changes by that edge's shift.", "At the level (0/−1) the hole is localised on a single O (one with 2 Ge, 1 Li and 1 Mg neighbours). Its energy is taken from the orbital that it empties, in the distorted cell with that orbital filled, since r²SCAN would spread it out, and moves with the valence-band top from r²SCAN to HSE06. It isn't known whether the defect can turn positive, since no starting structure put a second hole into the first one's distortion.", "At a charge of −1, it has 6 O at 1.99 to 2.26 Å, where Mg had 6 O at 2.02 to 2.18 Å. At a charge of 0 the defect has the localised hole. 77% of its orbital is on one O, with 8% on another O nearby. The first O's 2 bonds to Ge, of 1.84 to 1.91 Å, lengthen by between 0.08 and 0.14 Å, its bond to Mg, of 1.98 Å, lengthens by 0.06 Å, and its bond to Li, of 2.24 Å, lengthens by 0.32 Å.", "At a charge of +1 it or the atoms near it can rearrange, but the best such structure that was found misses being stable by 0.23 eV where it comes nearest: it has 6 O at 1.96 to 2.28 Å, where Mg had 6 O at 2.02 to 2.18 Å, and one O atom has moved 0.9 Å off its site, and two O have formed a bond of 1.56 Å.", "At a charge of 0 the defect can capture an electron from the conduction-band bottom, which frees 4.43 eV. The atoms then move, by 1.9 amu^½ Å in mass-weighted distance, and give 1.26 eV to phonons, so the emission peaks at 3.17 eV. Of that relaxation, 0.37 eV is the correction for the cell's size, mostly for the ions' polarisation beyond it. The motion and its forces are only those within the cell. By the forces that set off that motion, the phonons' mean energy is 64 meV, and so the Huang–Rhys factor is 20. That makes the band 0.67 eV wide at half its height in the cold, and 0.73 eV at 300 K. The two states' parabolas cross 2.0 eV up, which is the classical barrier to capture without light. Any error in HSE06's gap passes into these energies. Stiff modes rule the phonons' mean energy, so the Huang–Rhys factor is a lower bound. In our tests in GaN, this method's emission peaks were 0.15 to 0.9 eV too low.", "By this method a hole also traps itself in the perfect crystal, by 0.81 eV, so no more than the rest of its depth binds it to the defect.", "O₂ is taken as no richer than at 1000 K and 1 bar, and all else is at 0 K. With the Fermi level less than 2.67 eV below the conduction-band bottom its energy is below zero, so it would form until it had pushed the Fermi level back.", "Only the nearest neighbours are listed, so longer bonds may be left out. HSE06 often makes so wide a gap too narrow, by a few tenths of an eV or, in the widest, by over 2 eV, so levels may lie further from one edge or both than is given, and one just inside the true gap may be missed. The edges' error also passes into the formation energies of charged states, and of those with a shallow or localised carrier.", "The remaining notes are on the crystal's structure and ground state.", "The crystal lies 9 meV per atom above another structure of this formula, a measured one (COD 9000963) in space group C2/c."]}, "run_times": {"this_property": ["Our DFT code, r²SCAN single point (10 atoms, 100 k-points): 6 s on 4 vCPUs (AMD EPYC).", "Our DFT code, HSE06 single point with band energies (10 atoms, 4×4×4 k-mesh, bands at 2 k-points): 13 s on 16 vCPUs (AMD EPYC).", "Our DFT code, r²SCAN single point with band energies (10 atoms, 6×6×6 k-mesh, bands at 4 k-points): 7 s on 4 vCPUs (AMD EPYC).", "Our DFT code, r²SCAN DFPT Γ-point phonons, permittivity and Born charges with their ground state (10 atoms, 100 k-points, further k-points of its own for the field's response): 8 s on 16 vCPUs (AMD EPYC).", "pydefect, finite-size charge corrections, 22 runs: 2 to 3 s each on 4 vCPUs (AMD EPYC), summing to 62 s.", "Its runs, timed or not, include those on the perfect crystal, and any on an element, but not those behind its hull of competing phases."]}}